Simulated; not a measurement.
{"formula": "SrHf2F11", "space_group": "Ibam", "property": "phonon spectrum", "method": {"name": "harmonic phonons by finite displacements in r²SCAN", "program": "Our DFT code for the forces and phonopy 4.13 for the interpolation, with our own scripts for the force constants and sums", "known_error": "In our tests of r²SCAN, 11 of 136 crystals with a measured structure had an imaginary mode, and in 7 crystals whose lowest mode was at 20i to 73i cm⁻¹, VASP's lay within 9 cm⁻¹ of it."}, "notes": ["The force constants are from frozen waves at 5 distinct wavevectors, on a superlattice that is at least 15 Å across. The softest waves were calculated again with more k-points.", "The electrons are smeared by 0.15 eV, which weakens any anomaly that comes from the Fermi surface.", "The zone's boundary is listed only where a wave doubles the cell.", "The k-points can move a metal's low modes far: in our tests a denser mesh raised one by half in one metal, and made a large imaginary one real in another.", "The spectrum is that of this magnetic state, and weak moments that the real metal lacks could hide an instability.", "The dispersion's lines are in the reciprocal axes of the conventional cell, and run from Γ up to the wave that doubles the primitive cell. A point with * is interpolated, which is least sure for the lowest branches, and can make a real mode imaginary.", "A negative frequency is an imaginary one.", "Wavevectors q are in the reciprocal axes of the conventional cell.", "The values leave out spin–orbit coupling.", "The remaining notes are on the crystal's structure and ground state.", "r²SCAN can give a metal moments that are too large, or that the real one lacks, and can choose the wrong order."], "caution": "Some of these results are doubtful; see the notes after them.", "structure": {"cell": {"a": 7.792, "b": 10.262, "c": 11.291}, "sites": [["Sr", "4a", 0, 0, 0.25], ["Hf", "8j", 0.1317, 0.3214, 0], ["F", "4d", 0.5, 0, 0], ["F", "8j", 0.1312, 0.718, 0], ["F", "16k", 0.1021, 0.1887, 0.1304], ["F", "16k", 0.2421, 0.0805, 0.374]], "relaxed_in": "r²SCAN", "starting_structure": "a calculated one from the Alexandria database"}, "values": {"has_imaginary_modes": true, "most_imaginary_frequency_cm-1": -63, "most_imaginary_at": "q = (0, 0, 1)", "highest_frequency_cm-1": 612, "optical_frequencies_at_gamma_cm-1": [-48, -11, 14, 22, 45, 57, 61, 64, 64, 66, 70, 70, 72, 82, 88, 93, 99, 103, 105, 107, 113, 115, 116, 120, 120, 125, 130, 135, 137, 141, 142, 143, 148, 159, 159, 171, 174, 174, 177, 184, 185, 190, 194, 196, 197, 199, 204, 211, 212, 212, 230, 239, 246, 273, 295, 298, 307, 312, 322, 382, 395, 404, 420, 433, 434, 434, 439, 446, 450, 452, 454, 456, 457, 458, 463, 472, 474, 564, 565, 582, 611], "frequencies_at_zone_boundary_cm-1": {"q = (0, 0, 1)": [-63, 20, 35, 38, 42, 42, 46, 47, 50, 52, 57, 65, 68, 72, 72, 76, 80, 89, 92, 93, 96, 103, 104, 112, 118, 120, 123, 125, 128, 136, 136, 140, 142, 147, 150, 150, 162, 165, 167, 175, 176, 180, 182, 182, 184, 192, 192, 198, 199, 205, 208, 211, 212, 222, 245, 245, 272, 293, 297, 309, 311, 323, 384, 402, 407, 414, 434, 435, 436, 446, 450, 452, 453, 454, 454, 459, 462, 462, 462, 474, 544, 567, 582, 612], "q = (1/2, 1/2, 0)": [-54, -27, 22, 23, 30, 45, 47, 48, 49, 53, 54, 64, 65, 65, 73, 87, 88, 90, 93, 94, 103, 104, 108, 110, 111, 117, 121, 122, 122, 130, 130, 136, 140, 141, 144, 148, 151, 152, 153, 160, 176, 176, 178, 179, 179, 189, 200, 206, 212, 214, 216, 218, 225, 226, 268, 270, 278, 280, 290, 292, 326, 329, 391, 392, 401, 404, 433, 436, 436, 440, 450, 450, 451, 454, 455, 457, 458, 467, 467, 469, 565, 567, 589, 597], "q = (0, 1/2, 1/2)": [-41, -41, 31, 31, 40, 40, 46, 46, 56, 56, 64, 64, 71, 71, 76, 76, 84, 84, 89, 89, 98, 98, 108, 108, 118, 118, 121, 121, 125, 125, 134, 134, 143, 143, 144, 144, 165, 165, 169, 169, 178, 178, 182, 182, 192, 192, 199, 199, 205, 205, 207, 207, 229, 229, 237, 237, 279, 279, 302, 302, 322, 322, 388, 388, 413, 413, 435, 435, 437, 437, 448, 448, 454, 454, 456, 456, 463, 463, 470, 470, 556, 556, 601, 601], "q = (1/2, 0, 1/2)": [-37, -37, -25, -25, 38, 38, 52, 52, 57, 57, 66, 66, 76, 76, 77, 77, 85, 85, 94, 94, 103, 103, 104, 104, 113, 113, 119, 119, 127, 127, 128, 128, 141, 141, 147, 147, 153, 153, 158, 158, 177, 177, 178, 178, 184, 184, 201, 201, 213, 213, 217, 217, 229, 229, 267, 267, 280, 280, 288, 288, 330, 330, 389, 389, 405, 405, 436, 436, 438, 438, 448, 448, 454, 454, 457, 457, 462, 462, 467, 467, 567, 567, 593, 593]}, "dispersion_cm-1": {"(ζ, 0, 0)": {"ζ = 0": [-48, -11, 0, 0, 0, 14, 22, 45, 57, 61, 64, 64, 66, 69, 70, 72, 82, 88, 93, 99, 103, 105, 107, 113, 115, 116, 120, 120, 125, 130, 135, 137, 141, 142, 143, 148, 159, 159, 171, 174, 174, 177, 184, 185, 190, 194, 196, 197, 199, 204, 211, 212, 212, 230, 239, 246, 273, 295, 298, 307, 312, 322, 382, 395, 404, 420, 433, 433, 434, 439, 446, 450, 452, 454, 456, 457, 458, 463, 472, 474, 564, 565, 582, 611], "ζ = 1/2*": [-50, -49, 11, 29, 44, 44, 47, 51, 56, 57, 67, 67, 68, 76, 80, 80, 82, 87, 92, 97, 99, 105, 106, 106, 108, 109, 116, 117, 125, 130, 131, 137, 137, 143, 144, 147, 154, 155, 155, 159, 175, 176, 177, 179, 183, 186, 198, 203, 213, 214, 215, 219, 228, 230, 267, 267, 280, 280, 287, 290, 329, 330, 389, 390, 402, 408, 434, 435, 436, 440, 447, 448, 453, 454, 456, 458, 459, 466, 467, 467, 565, 568, 590, 595], "ζ = 1": [-63, 20, 35, 38, 42, 42, 46, 47, 50, 52, 57, 65, 68, 72, 72, 76, 80, 89, 92, 93, 96, 103, 104, 112, 118, 120, 123, 125, 128, 136, 136, 140, 142, 147, 150, 150, 162, 165, 167, 175, 176, 180, 182, 182, 184, 192, 192, 198, 199, 205, 208, 211, 212, 222, 245, 245, 272, 293, 297, 309, 311, 323, 384, 402, 407, 414, 434, 435, 436, 446, 450, 452, 453, 454, 454, 459, 462, 462, 462, 474, 544, 567, 582, 612]}, "(0, ζ, 0)": {"ζ = 0": [-48, -11, 0, 0, 0, 14, 22, 45, 57, 61, 64, 64, 66, 69, 70, 72, 82, 88, 93, 99, 103, 105, 107, 113, 115, 116, 120, 120, 125, 130, 135, 137, 141, 142, 143, 148, 159, 159, 171, 174, 174, 177, 184, 185, 190, 194, 196, 197, 199, 204, 211, 212, 212, 230, 239, 246, 273, 295, 298, 307, 312, 322, 382, 395, 404, 420, 433, 433, 434, 439, 446, 450, 452, 454, 456, 457, 458, 463, 472, 474, 564, 565, 582, 611], "ζ = 1/2*": [-57, 5, 20, 35, 38, 40, 52, 55, 55, 57, 59, 66, 66, 73, 75, 75, 78, 82, 85, 97, 97, 104, 110, 112, 115, 117, 118, 123, 126, 128, 132, 136, 140, 141, 144, 146, 164, 165, 167, 171, 176, 177, 180, 187, 190, 194, 199, 200, 201, 202, 209, 210, 227, 231, 236, 237, 279, 279, 301, 302, 321, 322, 387, 388, 410, 416, 434, 434, 437, 439, 448, 449, 454, 455, 456, 456, 460, 467, 469, 470, 551, 561, 601, 601], "ζ = 1": [-63, 20, 35, 38, 42, 42, 46, 47, 50, 52, 57, 65, 68, 72, 72, 76, 80, 89, 92, 93, 96, 103, 104, 112, 118, 120, 123, 125, 128, 136, 136, 140, 142, 147, 150, 150, 162, 165, 167, 175, 176, 180, 182, 182, 184, 192, 192, 198, 199, 205, 208, 211, 212, 222, 245, 245, 272, 293, 297, 309, 311, 323, 384, 402, 407, 414, 434, 435, 436, 446, 450, 452, 453, 454, 454, 459, 462, 462, 462, 474, 544, 567, 582, 612]}, "(0, 0, ζ)": {"ζ = 0": [-48, -11, 0, 0, 0, 14, 22, 45, 57, 61, 64, 64, 66, 69, 70, 72, 82, 88, 93, 99, 103, 105, 107, 113, 115, 116, 120, 120, 125, 130, 135, 137, 141, 142, 143, 148, 159, 159, 171, 174, 174, 177, 184, 185, 190, 194, 196, 197, 199, 204, 211, 212, 212, 230, 239, 246, 273, 295, 298, 307, 312, 322, 382, 395, 404, 420, 433, 433, 434, 439, 446, 450, 452, 454, 456, 457, 458, 463, 472, 474, 564, 565, 582, 611], "ζ = 1/2*": [-47, -33, 25, 29, 29, 37, 42, 49, 52, 54, 55, 61, 68, 69, 73, 81, 84, 88, 91, 94, 96, 102, 103, 109, 118, 121, 121, 124, 127, 133, 137, 139, 140, 142, 147, 150, 160, 162, 171, 175, 176, 178, 179, 186, 186, 193, 194, 198, 198, 208, 208, 210, 212, 227, 242, 245, 272, 294, 297, 308, 312, 322, 383, 398, 406, 417, 435, 435, 437, 441, 446, 450, 452, 454, 454, 459, 459, 462, 467, 474, 555, 566, 582, 612], "ζ = 1": [-63, 20, 35, 38, 42, 42, 46, 47, 50, 52, 57, 65, 68, 72, 72, 76, 80, 89, 92, 93, 96, 103, 104, 112, 118, 120, 123, 125, 128, 136, 136, 140, 142, 147, 150, 150, 162, 165, 167, 175, 176, 180, 182, 182, 184, 192, 192, 198, 199, 205, 208, 211, 212, 222, 245, 245, 272, 293, 297, 309, 311, 323, 384, 402, 407, 414, 434, 435, 436, 446, 450, 452, 453, 454, 454, 459, 462, 462, 462, 474, 544, 567, 582, 612]}}, "density_of_states": {"bin_width_cm-1": 40, "percent_of_modes": [3, 12, 14, 13, 10, 9, 3, 4, 2, 2, 7, 12, 0, 1, 3, 1], "percent_imaginary": 2.9}, "mean_frequency_cm-1": null, "zero_point_energy_meV_per_atom": null, "vibrational_entropy_J_per_K_mol_atoms": null, "isochoric_heat_capacity_J_per_K_mol_atoms": null}, "ground_state": {"method": "r²SCAN", "program": "our DFT code", "energy_above_hull_meV_per_atom": 94, "magnetic_order": "ferromagnetic", "kind_of_order_is_decided_in_this_method": false}, "notes_on_the_results": {"notes": ["There are imaginary modes at 5 of the 5 wavevectors that were calculated. The lowest calculated mode is 63i cm⁻¹ at the zone-boundary point q = (0, 0, 1). It has 89% of its kinetic energy on F. F moves furthest. So in r²SCAN the crystal would distort at 0 K, but that functional can invent such a mode in a magnetic metal. In our test it gave a stable ferromagnet (hcp Co) a mode of about 250i cm⁻¹ in two codes, where PBEsol has a real one at 266 cm⁻¹.", "The sums over the modes don't count as values, since they need every mode to be real. With every imaginary mode, which is 2.9% of all, taken as a real one of the same size, the sums over the zone give a mean frequency of 228 cm⁻¹, a zero-point energy of 42.4 meV per atom, and at 298 K an entropy of 31.7 and a heat capacity of 21.9 J/(K·mol of atoms). The lowest gap in the spectrum runs from 331 to 382 cm⁻¹.", "It's calculated as a metal, without LO–TO splitting, so if the real crystal has a gap, the top of each band of modes may be too low.", "The forces are those of its calculated ferromagnetic order at 0 K.", "The remaining notes are on the crystal's structure and ground state.", "The magnetic order is undecided, since a rougher run with opposed spins, which are slight within the atomic spheres, ended near or below parallel spins and wasn't followed up.", "The ground state's Fermi level lies about 0.1 eV below a gap of about 7.5 eV, with 2 holes between them for every 28 atoms. The crystal's carriers and moments are those of holes in its anions' p bands. A functional without exact exchange spreads such holes too far, and so can a hybrid on the same symmetric structure. A real crystal would probably trap them, on single anions or in bonds between two, and not be a magnetic metal."]}, "run_times": {"this_property": ["Our DFT code, r²SCAN single point, 216 runs (spin-polarised): from 45 s (28 atoms, 256 k-points) to 19 min (56 atoms, 128 k-points) on 16 vCPUs (Intel Xeon), summing to 20 h.", "phonopy, phonon spectrum and thermal properties from given force constants (28 atoms): 2 s on 4 vCPUs (AMD EPYC).", "phonopy, phonon density of states from given force constants (28 atoms): 2 s on 4 vCPUs (AMD EPYC).", "phonopy, phonon dispersion from given force constants (28 atoms): 2 s on 4 vCPUs (AMD EPYC).", "Together these used 320 vCPU-hours."]}}